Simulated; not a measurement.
{"material": "amorphous SiO₂/largely crystalline HfO₂ with an oxide layer of 75% Al and 25% Ho", "family": "dipole layers between amorphous silica and largely crystalline hafnia", "design": {"dopant": "Al", "codopant": "Ho", "share": 25}, "added_cations_1e14_per_cm2": {"Al": 5.44, "Ho": 1.81}, "method": "Learned potentials made this structure. NEP89 quenched the two films, and PET-MAD relaxed them, and then, with every mass set to 25 u, melted the middle of the stack at 5000 K, held it at 3200 K for 4.5 ps, cooled it to 1400 K in 9 ps and then to 100 K, and relaxed it. r²SCAN in our DFT code at 500 eV (PAW, Γ point, dipole correction) then relaxed it for up to 12 steps, towards 0.12 eV/Å. Atoms tagged 0 stayed where the potentials put them, and those tagged 2 moved as one body. The undoped stacks' and crystalline oxides' values were calculated beforehand in our DFT code, with the same PAW files. A threshold shift is the vacuum step of a blank, which is the same stack with a layer of HfO₂, less this stack's. The learned potential is poor for open 4f shells, so it melted Y in place of Ho, and only the DFT relaxation tells the two apart. There Ho is trivalent, with its 4f electrons held in the core, so their levels are left out of the gap.", "check_against_measurements": "This method missed its check: for six elements, differences between mean shifts were 0.32 V off, where 0.25 was allowed and predicting no change gives 0.44. That supports a large change's direction, and not its size. The other quantities are unchecked. Measured with Al alone, in other stacks: +40 mV for each 10¹⁴/cm² (Suarez-Segovia et al., IEEE Electron Device Letters), and +0.12 V for 0.56 nm of its oxide (Zheng et al., IEEE Transactions on Electron Devices, 2022). No measured shift was compared for Ho.", "limits": "There is no silicon channel, gate metal or fixed charge, and the layer was put at the interface by hand. The potentials have no explicit long-range electrostatics. PET-MAD's energies favour large dipoles more than r²SCAN's do, so it probably exaggerates differences between layers. The slab's free faces can set its gap. The melt's height is fixed by an assumed volume for each oxide, which the added thickness mostly repeats.", "note": "This is one small glass. Its step scatters from glass to glass by 0.6 to 1.2 V, depending on the layer, so only the mean of many is a prediction. A state's shares are as our DFT code divides it among the atoms, and another division would give other shares.", "caution": "Some of these results are doubtful; see the notes after them.", "zero_of_the_shifts": "The blank only adds HfO₂ to HfO₂, which should shift nothing, yet its vacuum step lies 0.26 ± 0.05 V from that of the stack with no layer, for an unknown cause. So the zero of these shifts is unsure by about that much, and those from the blank were mostly more negative than the measured ones.", "threshold_shift_of_all_cells_V": {"mean": 0.084, "standard_error": 0.072, "cells": 127, "mean_from_the_stack_with_no_layer": 0.348}, "r2SCAN": {"vacuum_step_hafnia_less_silica_eV": -2.41, "slab_gap_eV": 3.26, "highest_filled_state_shares": {"Si": 0.02, "O": 0.95, "Hf": 0.0, "Al": 0.01, "Ho": 0.02}, "lowest_empty_state_shares": {"Si": 0.0, "O": 0.42, "Hf": 0.57, "Al": 0.0, "Ho": 0.0}, "threshold_shift_V": 0.318, "largest_force_left_eV_per_angstrom": 0.074, "dopants": {"Al": {"effective_coordination_number": 4.05, "oxygen_bond_angstrom": 1.775, "share_of_its_oxygens_on_Si": 0.38, "share_of_its_oxygens_on_Hf": 0.67}, "Ho": {"effective_coordination_number": 4.91, "oxygen_bond_angstrom": 2.234, "share_of_its_oxygens_on_Si": 0.64, "share_of_its_oxygens_on_Hf": 0.55}}, "Si_O_Si_bridges": 40, "oxygens_on_one_Si": 16, "O_O_bonds": 0}, "structure_from_the_learned_potentials": {"cell_angstrom": [10.5, 10.5, 29.0], "elements": "Si O Si Si Si O O O O Si O O Si O O O O O Si O O Si O O Si Si O Si O Si O O O O Si O O Si O Si O O O Si Si O Si Si Si O Si O O O Si O O O O O O O O Si O O O O O Si O O O Hf Hf Hf Hf Hf Hf O Hf O Hf O O O O O Hf Hf O O O O Hf O O O Hf O O O O O Hf O O O O Hf Hf Hf Hf O O O O O O O O Hf O Hf O O O Hf O O O O Hf O O O O Hf O Hf O O Hf O O O O Al O Al Ho O O Ho O Al O Al O O O Al O Al", "tags": "11110110001110111110001100100110001001000111100100111100011001000011011112122121111121212221122221111212121121221211221111211221112211222222122211111111111111111111", "positions_angstrom": [[6.531, 8.32, 11.902], [7.177, 9.858, 11.714], [2.855, 3.551, 15.827], [2.659, 7.866, 9.482], [8.864, 7.868, 6.539], [9.727, 10.314, 12.249], [2.092, 7.418, 10.918], [5.533, 2.681, 6.876], [7.373, 4.471, 6.236], [2.384, 2.802, 9.092], [2.64, 9.222, 12.862], [9.178, 3.615, 10.436], [4.592, 4.558, 11.941], [10.433, 10.126, 8.767], [4.529, 0.085, 11.19], [8.684, 0.823, 10.054], [9.049, 8.585, 10.38], [3.197, 1.621, 9.808], [8.097, 7.499, 9.625], [9.747, 3.645, 5.588], [7.304, 3.575, 8.681], [9.928, 2.061, 5.968], [6.173, 5.586, 17.855], [0.436, 8.685, 14.341], [4.35, 5.27, 8.996], [6.373, 3.944, 7.387], [3.251, 9.364, 9.432], [0.784, 9.171, 7.755], [3.167, 4.187, 8.877], [1.817, 6.088, 11.78], [0.525, 5.324, 11.186], [6.188, 0.344, 5.858], [8.029, 0.079, 7.703], [1.421, 7.861, 8.441], [0.165, 3.751, 11.028], [2.064, 2.247, 7.629], [4.922, 0.519, 8.21], [8.094, 3.379, 15.027], [10.311, 8.581, 6.618], [8.949, 4.845, 6.369], [3.718, 6.763, 9.076], [1.455, 6.7, 13.251], [5.254, 5.298, 13.235], [8.547, 4.482, 9.244], [4.04, 0.268, 9.62], [1.906, 10.106, 7.072], [2.13, 1.106, 6.495], [8.689, 10.039, 11.081], [5.07, 1.144, 6.71], [5.334, 5.141, 7.728], [4.202, 9.555, 12.472], [2.628, 2.622, 14.508], [9.539, 4.192, 14.877], [8.345, 5.936, 9.894], [7.746, 10.481, 6.097], [3.649, 1.097, 5.912], [9.071, 6.394, 5.864], [5.113, 5.014, 10.43], [4.77, 2.993, 12.139], [9.815, 1.931, 7.597], [0.899, 1.515, 5.497], [4.919, 8.165, 12.05], [9.45, 4.824, 7.926], [9.256, 0.728, 8.536], [8.181, 7.773, 8.024], [7.981, 8.925, 5.658], [3.0, 5.02, 11.9], [6.908, 4.355, 15.545], [8.751, 1.072, 5.38], [1.899, 8.178, 13.859], [6.695, 7.686, 10.408], [1.06, 3.032, 9.922], [5.348, 1.58, 15.565], [7.05, 9.228, 23.191], [0.659, 2.911, 14.313], [8.8, 6.644, 22.092], [5.297, 1.392, 22.089], [3.413, 5.519, 19.457], [5.297, 6.641, 22.093], [6.336, 2.566, 17.863], [8.294, 2.244, 18.356], [8.656, 1.034, 20.037], [7.441, 9.634, 19.619], [10.272, 5.637, 17.865], [1.796, 0.023, 23.56], [1.56, 4.558, 15.53], [0.052, 5.235, 21.612], [0.911, 7.792, 17.171], [0.049, 9.231, 23.191], [1.797, 6.642, 22.096], [0.045, 10.484, 21.607], [9.19, 6.477, 19.902], [1.651, 6.537, 19.98], [3.546, 10.48, 21.605], [0.048, 3.978, 23.193], [7.049, 2.505, 21.801], [1.796, 2.829, 23.617], [4.953, 6.72, 19.92], [7.162, 8.189, 15.245], [1.982, 1.265, 19.896], [8.492, 6.949, 16.227], [8.799, 8.079, 23.619], [7.338, 0.334, 18.056], [5.297, 0.021, 23.562], [5.323, 7.635, 17.96], [0.049, 7.761, 21.801], [9.977, 0.461, 17.549], [8.551, 9.87, 15.075], [8.796, 0.021, 23.566], [3.396, 10.025, 19.491], [8.799, 1.393, 22.091], [3.548, 9.228, 23.19], [0.258, 7.677, 19.066], [1.798, 8.082, 23.62], [1.912, 3.98, 19.556], [10.463, 1.053, 14.741], [7.05, 10.478, 21.606], [3.547, 7.754, 21.804], [3.476, 6.552, 17.701], [5.371, 9.383, 19.481], [4.254, 3.844, 18.782], [5.497, 0.651, 17.172], [0.048, 2.512, 21.798], [0.102, 0.438, 19.396], [5.667, 6.903, 15.691], [7.049, 7.755, 21.802], [8.795, 5.27, 23.563], [8.107, 6.043, 18.131], [7.27, 7.823, 18.636], [9.414, 9.136, 19.485], [5.298, 2.829, 23.616], [3.544, 5.228, 21.61], [10.459, 4.476, 19.547], [2.498, 2.679, 17.118], [7.046, 5.229, 21.608], [3.547, 2.506, 21.802], [5.296, 5.27, 23.566], [3.547, 3.977, 23.193], [8.8, 2.829, 23.619], [1.795, 1.394, 22.088], [10.291, 2.573, 18.956], [5.298, 8.08, 23.616], [7.048, 3.976, 23.191], [1.798, 5.272, 23.572], [6.035, 9.208, 16.601], [8.524, 2.299, 16.282], [7.737, 2.459, 13.793], [9.932, 10.023, 13.895], [7.248, 7.796, 13.275], [9.258, 0.692, 16.019], [5.75, 1.62, 13.407], [5.005, 10.136, 13.706], [0.372, 3.032, 12.442], [0.086, 6.23, 15.681], [4.099, 1.17, 18.643], [2.881, 2.602, 18.819], [2.745, 7.779, 15.156], [2.626, 7.886, 16.859], [3.628, 9.088, 17.665], [1.492, 9.302, 19.432], [8.35, 4.166, 18.95], [5.512, 5.326, 14.93], [4.338, 4.311, 15.981], [5.459, 4.013, 17.472]]}, "structure_after_r2SCAN": {"cell_angstrom": [10.5, 10.5, 29.0], "elements": "Si O Si Si Si O O O O Si O O Si O O O O O Si O O Si O O Si Si O Si O Si O O O O Si O O Si O Si O O O Si Si O Si Si Si O Si O O O Si O O O O O O O O Si O O O O O Si O O O Hf Hf Hf Hf Hf Hf O Hf O Hf O O O O O Hf Hf O O O O Hf O O O Hf O O O O O Hf O O O O Hf Hf Hf Hf O O O O O O O O Hf O Hf O O O Hf O O O O Hf O O O O Hf O Hf O O Hf O O O O Al O Al Ho O O Ho O Al O Al O O O Al O Al", "tags": "11110110001110111110001100100110001001000111100100111100011001000011011112122121111121212221122221111212121121221211221111211221112211222222122211111111111111111111", "positions_angstrom": [[6.557, 8.413, 11.867], [7.217, 9.94, 11.694], [2.9, 3.956, 15.748], [2.676, 7.89, 9.46], [8.864, 7.868, 6.539], [9.796, 10.386, 12.192], [2.114, 7.514, 10.914], [5.533, 2.681, 6.876], [7.373, 4.471, 6.236], [2.384, 2.802, 9.092], [2.691, 9.442, 12.784], [9.194, 3.68, 10.447], [4.595, 4.697, 11.953], [10.433, 10.126, 8.767], [4.623, 0.163, 11.137], [8.7, 0.863, 10.042], [9.048, 8.603, 10.387], [3.164, 1.61, 9.818], [8.085, 7.527, 9.62], [9.747, 3.645, 5.588], [7.304, 3.575, 8.681], [9.928, 2.061, 5.968], [6.227, 5.993, 17.776], [0.491, 8.92, 14.309], [4.35, 5.27, 8.996], [6.373, 3.944, 7.387], [3.274, 9.38, 9.424], [0.784, 9.171, 7.755], [3.167, 4.187, 8.877], [1.815, 6.212, 11.797], [0.533, 5.424, 11.208], [6.188, 0.344, 5.858], [8.029, 0.079, 7.703], [1.421, 7.861, 8.441], [0.186, 3.845, 11.02], [2.064, 2.247, 7.629], [4.922, 0.519, 8.21], [8.154, 3.753, 14.912], [10.311, 8.581, 6.618], [8.949, 4.845, 6.369], [3.718, 6.763, 9.076], [1.453, 6.909, 13.24], [5.301, 5.516, 13.167], [8.536, 4.506, 9.24], [4.051, 0.288, 9.603], [1.906, 10.106, 7.072], [2.13, 1.106, 6.495], [8.728, 10.078, 11.062], [5.07, 1.144, 6.71], [5.334, 5.141, 7.728], [4.279, 9.717, 12.457], [2.659, 2.994, 14.458], [9.598, 4.566, 14.769], [8.291, 5.958, 9.888], [7.746, 10.481, 6.097], [3.649, 1.097, 5.912], [9.071, 6.394, 5.864], [5.115, 5.054, 10.426], [4.76, 3.139, 12.206], [9.815, 1.931, 7.597], [0.899, 1.515, 5.497], [4.954, 8.292, 12.092], [9.45, 4.824, 7.926], [9.256, 0.728, 8.536], [8.181, 7.773, 8.024], [7.981, 8.925, 5.658], [3.004, 5.158, 11.949], [6.989, 4.729, 15.477], [8.751, 1.072, 5.38], [1.94, 8.407, 13.777], [6.674, 7.771, 10.377], [1.072, 3.108, 9.922], [5.469, 1.894, 15.449], [7.111, 9.71, 23.062], [0.693, 3.209, 14.306], [8.861, 7.126, 21.963], [5.358, 1.874, 21.96], [3.474, 5.969, 19.34], [5.359, 7.124, 21.964], [6.393, 2.966, 17.779], [8.356, 2.682, 18.227], [8.705, 1.493, 19.906], [7.508, 10.074, 19.48], [10.332, 6.064, 17.752], [1.858, 0.505, 23.431], [1.613, 4.956, 15.465], [0.114, 5.718, 21.484], [0.968, 8.214, 17.056], [0.11, 9.713, 23.063], [1.859, 7.124, 21.967], [0.106, 10.967, 21.479], [9.26, 6.929, 19.784], [1.729, 7.019, 19.863], [3.608, 10.962, 21.476], [0.11, 4.461, 23.065], [7.111, 2.987, 21.673], [1.857, 3.311, 23.488], [5.004, 7.194, 19.807], [7.198, 8.524, 15.126], [2.045, 1.732, 19.789], [8.541, 7.33, 16.123], [8.861, 8.562, 23.49], [7.452, 0.729, 17.879], [5.359, 0.503, 23.433], [5.383, 8.047, 17.82], [0.111, 8.243, 21.672], [10.066, 0.861, 17.431], [8.585, 10.195, 14.976], [8.858, 0.503, 23.437], [3.459, 10.477, 19.364], [8.861, 1.875, 21.962], [3.61, 9.71, 23.061], [0.32, 8.131, 18.944], [1.859, 8.564, 23.491], [1.968, 4.442, 19.459], [10.525, 1.321, 14.677], [7.112, 10.96, 21.477], [3.609, 8.237, 21.675], [3.524, 6.984, 17.595], [5.442, 9.877, 19.329], [4.318, 4.274, 18.713], [5.566, 1.013, 17.081], [0.109, 2.995, 21.67], [0.166, 0.894, 19.27], [5.708, 7.254, 15.604], [7.11, 8.237, 21.674], [8.856, 5.753, 23.434], [8.159, 6.473, 18.026], [7.32, 8.246, 18.533], [9.473, 9.586, 19.389], [5.36, 3.311, 23.487], [3.606, 5.71, 21.481], [10.511, 4.911, 19.424], [2.534, 3.1, 17.045], [7.107, 5.711, 21.479], [3.609, 2.988, 21.673], [5.358, 5.752, 23.437], [3.608, 4.459, 23.064], [8.861, 3.312, 23.49], [1.857, 1.876, 21.959], [10.359, 3.013, 18.819], [5.36, 8.562, 23.487], [7.11, 4.459, 23.062], [1.859, 5.754, 23.444], [6.096, 9.575, 16.495], [8.601, 2.669, 16.16], [7.781, 2.813, 13.698], [10.019, 10.286, 13.853], [7.308, 7.904, 13.225], [9.271, 1.023, 15.93], [5.882, 1.807, 13.332], [5.105, 10.316, 13.674], [0.408, 3.146, 12.442], [0.146, 6.607, 15.58], [4.148, 1.614, 18.522], [2.935, 3.051, 18.734], [2.824, 8.058, 15.059], [2.677, 8.309, 16.741], [3.677, 9.528, 17.532], [1.551, 9.761, 19.298], [8.417, 4.598, 18.834], [5.579, 5.659, 14.843], [4.401, 4.676, 15.913], [5.519, 4.418, 17.401]]}, "notes_on_the_results": {"known_limit": "Where our DFT code holds a lanthanide's 4f shell in the core, it uses pslibrary's PAW files with an added f projector. That projector was set by agreement with VASP, so a repeat in VASP isn't wholly independent. "}, "run_times": ["melt and quench of 2 cells with the learned potential PET-MAD, 64 runs (164 atoms): 3,241 to 6,886 s each on 4 vCPUs (AMD EPYC, Intel Xeon).", "r²SCAN relaxation in our DFT code, 128 runs (164 atoms): 120 to 968 s each on 16 vCPUs (AMD EPYC, Intel Xeon).", "HSE06 single point in our DFT code, 4 runs (164 atoms): 566 to 756 s each on 16 vCPUs (AMD EPYC, Intel Xeon)."]}